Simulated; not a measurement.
{"formula": "Rh2SiAs", "space_group": "Pmc2_1", "property": "orbital make-up of the electronic states", "method": {"name": "r²SCAN, with Löwdin's projections of the states", "program": "our DFT code", "known_error": "In our tests on 61 crystals, our DFT code and VASP agreed within 0.05 eV on a centre and 1 point on a share nine times in ten, but another choice of orbitals often changes a share by 10 to 60% of itself, and typically moves a centre by 0.1 eV, or by 0.3 for an early metal's d and 0.7 for a metal's p."}, "notes": ["Our DFT code projects the states on free atoms' orbitals, made orthogonal by Löwdin's method, and our own script averages over energy, so counts and shares are approximate.", "A shell's centre is the mean energy of the middle 80% of its filled states, over all its element's atoms, and its marks are the means around their 10% and 90% points. Its count includes its share of the bonds, so a formally empty shell has one too.", "Energies are from the Fermi level, and states are counted down to −12 eV, or −17 for Si 3p, As 4s and As 4p. A shell may have gaps between its marks, so its centre is a mean and needn't be a level. Weight in a distant band can pull a mark far out, and the centre too.", "Densities of states are of both spins, and are converged to about 5%, except beside narrow peaks and in dips. Those at the Fermi level are averaged over about 0.1 eV, so beside a steep edge they take in its tail.", "The rest of the states lies in shells that aren't named, such as most elements' outer s, or in no orbital, as between the atoms. Most metals' empty p shells aren't projected on, so their neighbours' counts and shares take in part of that weight."], "values": {"filled_shells": {"Rh 4d": {"electrons_per_atom": 8.3, "centre_eV": -3.33, "lower_mark_eV": -5.8, "upper_mark_eV": -1.4}, "Si 3p": {"electrons_per_atom": 2.6, "centre_eV": -4.21, "lower_mark_eV": -7.7, "upper_mark_eV": -1.2}, "As 4s": {"electrons_per_atom": 1.6, "centre_eV": -12.33, "lower_mark_eV": -13.5, "upper_mark_eV": -6.6}, "As 4p": {"electrons_per_atom": 3.3, "centre_eV": -4.88, "lower_mark_eV": -7.5, "upper_mark_eV": -1.6}}, "states_at_the_fermi_level_per_eV_per_atom": 0.15, "mean_states_per_eV_per_atom_in_ranges_from_the_fermi_level": {"−1.5 to 0 eV": 0.48, "−0.3 to 0 eV": 0.16, "0 to 0.3 eV": 0.18, "0 to 1.5 eV": 0.33}, "shares_at_the_fermi_level_percent": {"Rh 4d": 52, "As 4p": 19, "Si 3p": 16, "As 4s": 4, "the rest": 9}, "states_at_the_fermi_level_per_eV_per_atom_of_its_element": {"Rh 4d": 0.16, "Si 3p": 0.1, "As 4s": 0.024, "As 4p": 0.12}}, "structure": {"cell": {"a": 3.516, "b": 6.103, "c": 5.488}, "sites": [["Rh", "2a", 0, 0.0546, 0], ["Rh", "2b", 0.5, 0.4552, 0.0038], ["Si", "2a", 0, 0.3335, 0.6966], ["As", "2b", 0.5, 0.1725, 0.3187]], "relaxed_in": "r²SCAN", "starting_structure": "a calculated one from the Open Quantum Materials Database"}, "ground_state": {"method": "r²SCAN", "program": "our DFT code", "energy_above_hull_meV_per_atom": 44, "magnetic_order": "none"}, "notes_on_the_results": {"notes": ["Within 1.5 eV of the Fermi level the density of states, per eV and atom and averaged over about 0.1 eV, is highest (0.87) at −1.10 eV. Within 1.5 eV of the Fermi level it is lowest (0.15) at the Fermi level."]}, "run_times": {"this_property": ["Our DFT code, r²SCAN single point with density of states (8 atoms, 420 k-points, 2,508-point k-mesh for the density of states): 47 s on 16 vCPUs (Intel Xeon)."]}}